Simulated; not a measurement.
{"formula": "Cu2HgSnTeSe3", "space_group": "Cm", "property": "electric field gradients and quadrupole couplings", "method": {"name": "r²SCAN+rVV10", "program": "dft", "known_error": "These runs use's own PAW data, which differ from the ground state's."}, "notes": ["The gradients are for atoms at rest. Vzz is the tensor's principal value of largest size. A coupling is the size of eQVzz/h, for the isotope's tabulated quadrupole moment Q (Stone, IAEA, INDC(NDS)-0833, 2021). A site's number counts its element's sites in the structure's order.", "Spin–orbit coupling is left out, which can move the gradients at and beside Hg, Sn and Te. In our tests it moved some heavy elements' by next to nothing, and Bi's in Bi₂Se₃ by over half.", "We haven't compared a gradient at Hg with measurement, so the known error doesn't cover it.", "The remaining notes are on the crystal's structure and ground state.", "r²SCAN+rVV10 puts Cu's and Ag's filled d levels too high, so such a compound's gap is typically 0.6 to 1.1 eV too narrow, and can close."], "caution": "Some of these results are doubtful; see the notes after them.", "structure": {"cell": {"a": 8.397, "b": 8.381, "c": 7.146, "beta": 125.48}, "sites": [["Cu", "4b", 0, 0.2364, 0], ["Hg", "2a", 0.4911, 0, 0.4811], ["Sn", "2a", 0.9775, 0, 0.482], ["Te", "2a", 0.381, 0, 0.7807], ["Se", "2a", 0.8841, 0, 0.7686], ["Se", "4b", 0.3507, 0.2574, 0.2053]], "relaxed_in": "r²SCAN+rVV10", "starting_structure": "a calculated one from the Open Quantum Materials Database"}, "values": {"sites": {"Cu": {"Vzz_1e21_V_per_m2": -1.05, "asymmetry": 0.9, "isotope": "63Cu", "quadrupole_coupling_size_MHz": 5.56, "highest_NQR_line_MHz": 3.13}, "Hg": {"Vzz_1e21_V_per_m2": -3.07, "asymmetry": 0.46, "Vzz_axis": "towards a neighbouring Te", "isotope": "201Hg", "quadrupole_coupling_size_MHz": 28.7, "highest_NQR_line_MHz": 14.9}, "Sn": {"Vzz_1e21_V_per_m2": -2.39, "asymmetry": 0.62}, "Te": {"Vzz_1e21_V_per_m2": 35.7, "asymmetry": 0.86}, "Se1": {"Vzz_1e21_V_per_m2": 21.3, "asymmetry": 0.75}, "Se2": {"Vzz_1e21_V_per_m2": 21.6, "asymmetry": 0.51}}}, "ground_state": {"method": "r²SCAN+rVV10", "program": "dft", "energy_above_hull_meV_per_atom": 30, "magnetic_order": "none"}, "notes_on_the_results": {"notes": ["At Cu, Sn, Te, Se1 and Se2, a coarser mesh of k-points may change the gradient by up to a quarter, or by 0.04 × 10²¹ V/m² where it is small.", "Where the asymmetry is near 1, Vzz's sign and axis say little."]}, "run_times": {"this_property": ["r²SCAN+rVV10 single point with electric field gradients (8 atoms, 2,025 k-points): 2.4 min on 16 vCPUs (Intel Xeon).", "r²SCAN+rVV10 single point with electric field gradients on a coarser k-mesh as a check (8 atoms, 972 k-points): 5.0 min on 4 vCPUs (Intel Xeon).", "Together these used 58 vCPU-minutes."]}}